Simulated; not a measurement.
{"formula": "AsI3", "space_group": "R-3", "property": "relaxed structure and ground state", "method": {"name": "vdW-DF2", "program": "VASP 6.6.1", "in_general": "The crystal is relaxed with density functional theory in VASP, a plane-wave PAW code, using vdW-DF2, a nonlocal van der Waals functional, with spin. DFT starts from a learned potential's guess (PET-MAD or PET-OMat) where that lies near the starting structure, and from the starting structure too where the guess goes far. A few collinear magnetic orders are tried wherever a moment survives, and the relaxation keeps the starting symmetry unless such an order lowers it. All this is at 0 K, for perfectly ordered crystals, without zero-point energy, spin–orbit coupling or a Hubbard U. VASP gives the energies, forces and stresses, and our own optimiser moves the atoms and the cell, with the stress corrected for the finite cutoff.", "caveats": ["Spin–orbit coupling, which is left out, may narrow this gap. In our tests on 207 iodides, pooled over methods from PBE and r²SCAN to hybrids and G₀W₀, it took 0.2 eV off the gap in the median, and up to 0.5."]}, "values": {"volume_Å3_per_atom": 44.8, "density_g_per_cm3": 4.22, "formation_energy_eV_per_atom": -0.196, "band_gap_eV": 1.83, "least_direct_gap_eV": 1.86, "magnetic_order": "none"}, "structure": {"cell": {"a": 7.504, "c": 22.048}, "sites": [["As", "6c", 0, 0, 0.1951], ["I", "18f", 0.0014, 0.3227, 0.7477]], "relaxed_in": "vdW-DF2", "starting_structure": "a measured one from the Crystallography Open Database", "before_relaxation": {"space_group": "R-3", "cell": {"a": 7.208, "c": 21.436}, "sites": [["As", "6c", 0, 0, 0.1985], ["I", "18f", 0, 0.3182, 0.7489]]}}, "measured": ["Measured at an unlisted temperature: a = 7.208 Å and c = 21.436 Å (Trotter, Zeitschrift für Kristallographie 121, 81, 1965; COD 9008097). The relaxed volume is 11.5% larger. In the measured cell, the relaxed fractional coordinates put every atom within 0.08 Å of its measured place."], "notes_on_the_results": {"notes": ["Relaxed AsI₃: space group R-3, 8 atoms in the primitive cell, 44.80 Å³ per atom, 4.22 g/cm³", "Neighbours: As has 3 I at 2.73 Å [AsI₃ trigonal pyramid]. I has 1 As at 2.73 Å.", "The strongest bonds, judged by their lengths, form separate AsI₃ groups, and the shortest contact between those is As–I at 3.57 Å.", "Formation energy: −0.196 eV per atom, from grey As (space group R-3m) and solid I₂ (space group Cmce).", "Magnetism: no moments survive from a start with parallel spins.", "Band gap (vdW-DF2): 1.83 eV, indirect, from the zone-boundary point k = (0, 0.5, 1) to a point near k = (0, 0, 0.5). The least direct gap is 1.86 eV, at a point near k = (0.06, −0.05, 0.59). Spin–orbit coupling, which is left out, may narrow this gap. In our tests on 207 iodides, pooled over methods from PBE and r²SCAN to hybrids and G₀W₀, it took 0.2 eV off the gap in the median, and up to 0.5. Here k is in the reciprocal axes of the conventional cell."]}, "run_times": {"this_calculation": ["VASP, vdW-DF2 single point (8 atoms, 16 k-points, spin-polarised, light settings): 39 s on 16 vCPUs (AMD EPYC).", "The learned potential PET-OMat, finite-difference Hessian to precondition DFT's relaxation, 2 runs (8 atoms): 12 to 13 s each on 4 vCPUs (AMD EPYC).", "VASP, vdW-DF2 relaxation, 2 runs (8 atoms): 3.4 min (4×4×4 k-mesh, 4 steps) and 4.2 min (16 k-points, 6 steps) on 16 vCPUs (AMD EPYC).", "VASP, vdW-DF2 single point with band energies, 2 runs (8 atoms, 25 k-points): 60 s (bands at 37 k-points) and 2.3 min (bands at 133 k-points) on 16 vCPUs (AMD EPYC).", "Together these used 3.1 vCPU-hours."]}}